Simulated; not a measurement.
{"series": "adsorption of a growth species, as the crystal changes (reaction: Sb₂(g) → Sb₂*; face: (001)-β2(2×4); cover: none)", "what_changes": "the crystal", "about": "These values are gathered from the members' own records, and the series may have further members that aren't given here. A pair of members is compared in the methods that have both. The methods disagree on it if two put it in opposite orders, each by more than any stated margin, and it's otherwise too close to tell if one is within that margin. Signs are counted likewise. A percentage is null where the mean size is within the margin. Agreement between methods doesn't show that they're right.", "quantities": [{"quantity": "the adsorption energy, in eV", "methods_and_checks": ["Plane-wave PAW DFT on slabs in the DFT code, with no zero-point terms. A learned potential proposed the structures, r²SCAN+rVV10 converged them, and any other method is a single point on those. This sort of step hasn't been checked against measurements. Where 17 of our saddles' energies from the gas were set against experiments, mostly for small molecules on silicon and metals, r²SCAN+rVV10 was off by 0.38 eV on average (70% of their mean size), and too low in 16. On the same structures the error was 0.30 eV (55%) in rev-vdW-DF2, 0.28 eV (51%) in RPBE. RPBE has no dispersion term, so can put a state that dispersion binds, as it does a large adsorbed molecule, far too high. The methods' agreement is therefore also counted without it."], "members": [{"member": "GaAs", "note": "Its own record lists a doubt. It opens a bond of the surface's as it binds.", "r²SCAN+rVV10": -2.9, "HSE06-D3(BJ)": -3.33, "rev-vdW-DF2": -2.47, "RPBE": -1.71, "ωB97M-V": -2.95}, {"member": "InAs", "note": "Its own record lists a doubt. It opens a bond of the surface's as it binds.", "r²SCAN+rVV10": -2.83, "HSE06-D3(BJ)": -3.27, "rev-vdW-DF2": -2.4, "RPBE": -1.74}], "agreement": {"margin": 0.03, "all methods but RPBE": {"on_each_member's_sign": {"agree": 2, "disagree": 0}, "on_each_pair's_order": {"agree": 1, "disagree": 0}}, "all methods": {"on_each_member's_sign": {"agree": 2, "disagree": 0}, "on_each_pair's_order": {"agree": 0, "disagree": 0, "too_close_to_tell": 1}}, "HSE06-D3(BJ) against r²SCAN+rVV10": {"on_each_member's_sign": {"agree": 2, "disagree": 0}, "on_each_pair's_order": {"agree": 1, "disagree": 0}, "mean_difference": -0.435, "mean_absolute_difference_as_percent_of_the_mean_size": 15.2, "mean_absolute_difference_in_changes_between_members_as_percent_of_their_mean_size": 14.3}, "rev-vdW-DF2 against r²SCAN+rVV10": {"on_each_member's_sign": {"agree": 2, "disagree": 0}, "on_each_pair's_order": {"agree": 1, "disagree": 0}, "mean_difference": 0.43, "mean_absolute_difference_as_percent_of_the_mean_size": 15.0, "mean_absolute_difference_in_changes_between_members_as_percent_of_their_mean_size": 0.0}, "RPBE against r²SCAN+rVV10": {"on_each_member's_sign": {"agree": 2, "disagree": 0}, "on_each_pair's_order": {"agree": 0, "disagree": 0, "too_close_to_tell": 1}, "mean_difference": 1.14, "mean_absolute_difference_as_percent_of_the_mean_size": 39.8, "mean_absolute_difference_in_changes_between_members_as_percent_of_their_mean_size": 142.9}}}]}